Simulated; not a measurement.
{"formula": "HfTe5", "space_group": "Cmcm", "property": "vacancy", "of": {"defect": "Te vacancy", "site": ["Te", "8f", 0, 0.4294, 0.6495], "charge": 0}, "method": {"name": "r²SCAN+rVV10 supercell, relaxed in a fixed cell", "program": "dft", "known_error": "In 25 pure metals the vacancy's energy was 0.3 eV from the measured one on average and up to 1.1 eV off; no alloy or metallic compound was checked, and of magnetic compounds only two oxides, whose O vacancies were 0.3 and 0.9 eV too high."}, "notes": ["It is in a supercell of 60 atoms that repeats every 12.4 Å.", "Its cell was run without spin, so no moment was looked for.", "In the compound the chemical potential of Te is at most its element's, and wherever it is lower, the vacancy costs less by as much.", "An element's sites are numbered in the order in which the structure lists them.", "The values leave out spin–orbit coupling."], "caution": "The crystal's structure or ground state is in some doubt; see the notes after the results.", "values": {"formation_energy_with_its_atom_put_in_its_element_eV": 0.78, "the_same_with_no_atom_moved_eV": 1.53, "element_as": "trigonal Te (space group P3_121)", "change_of_net_moment_muB": null}, "structure": {"cell": {"a": 3.997, "b": 14.731, "c": 13.71}, "sites": [["Hf", "4c", 0, 0.184, 0.25], ["Te", "4c", 0, 0.8335, 0.25], ["Te", "8f", 0, 0.2891, 0.0657], ["Te", "8f", 0, 0.4294, 0.6495]], "relaxed_in": "r²SCAN+rVV10", "starting_structure": "a measured one from the Crystallography Open Database"}, "ground_state": {"method": "r²SCAN+rVV10", "program": "dft", "energy_above_hull_meV_per_atom": 0, "magnetic_order": "none"}, "notes_on_the_results": {"notes": ["Of the sites that DFT relaxed, the cheapest is Te3.", "Relaxing moves the nearest atoms: 1 Te by 1.38 Å inwards; 2 Hf by 0.11 Å outwards.", "A learned potential (PET-OMat) gave DFT its first guesses, and found no other low minimum by pushing the atoms around this vacancy. From the undistorted crystal, DFT reached the same energy. Also relaxed: Te2 from its first guess, 0.20 eV higher (its largest move is Te's 0.22 Å); Te1, 0.88 eV higher (its largest move is Te's 0.22 Å); Te2 from a pushed guess, 1.36 eV higher (its largest move is Hf's 1.85 Å and its shortest new contact is Hf–Te at 2.91 Å). That comparison is only on the relaxation's coarser k-points.", "The remaining notes are on the crystal's structure and ground state.", "The ground state's bands, in r²SCAN+rVV10, touch or overlap only slightly, and that functional can close a real gap.", "Spin–orbit coupling takes the ground state's density of states at the Fermi level from 0.04 to 0.01 per eV per atom."]}, "run_times": {"this_property": ["The learned potential PET-OMat, relaxations of a supercell with a vacancy (59 atoms, 3 defect positions): 56 s on 16 vCPUs (AMD EPYC).", "r²SCAN+rVV10 relaxation in a fixed cell, 4 runs (59 atoms, 8 k-points): from 70 s (6 steps) to 5.9 min (11 steps) on 16 vCPUs, summing to 12 min.", "r²SCAN+rVV10 relaxation in a fixed cell (59 atoms, 8 k-points, 5 steps): 2.8 min on 4 vCPUs (AMD EPYC 9R45).", "r²SCAN+rVV10 relaxation in a fixed cell (60 atoms, 8 k-points, 6 steps): 6 s on one H100 GPU.", "r²SCAN+rVV10 single point, 4 runs: from 31 s (59 atoms, 8 k-points) to 6.3 min (59 atoms, 72 k-points) on 16 vCPUs (AMD EPYC), summing to 8.0 min.", "r²SCAN+rVV10 single point, 2 runs: 25 s (12 atoms, 40 k-points) and 1.8 min (59 atoms, 8 k-points) on 4 vCPUs (Intel Xeon).", "Together these used 5.9 vCPU-hours and 6 s of an H100.", "Its runs, timed or not, include those on the perfect crystal, but not any shared ones behind its element's energy."]}}